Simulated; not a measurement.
{"formula": "Fe4N", "space_group": "Pm-3m", "property": "relaxed structure and ground state", "method": {"name": "revPBE", "program": "dft", "in_general": "The crystal is relaxed with density functional theory in a plane-wave PAW code, using revPBE, a GGA functional, with spin. DFT starts from a learned potential's guess (PET-MAD or PET-OMat) where that lies near the starting structure, and from the starting structure too where the guess goes far. A few collinear magnetic orders are tried wherever a moment survives, and the relaxation keeps the starting symmetry unless such an order lowers it. All this is at 0 K, for perfectly ordered crystals, without zero-point energy, spin–orbit coupling, a Hubbard U or long-range dispersion forces.", "caveats": ["This is the accepted structure, with N in an octahedron of Fe. It has also been described in P-43m."]}, "structure": {"cell": {"a": 3.816}, "sites": [["Fe", "1a", 0, 0, 0], ["Fe", "3c", 0, 0.5, 0.5], ["N", "1b", 0.5, 0.5, 0.5]], "relaxed_in": "revPBE", "starting_structure": "a calculated one from the Alexandria database", "before_relaxation": {"space_group": "Pm-3m", "cell": {"a": 3.793}, "sites": [["Fe", "1a", 0, 0, 0], ["Fe", "3c", 0, 0.5, 0.5], ["N", "1b", 0.5, 0.5, 0.5]]}}, "values": {"volume_Å3_per_atom": 11.12, "density_g_per_cm3": 7.09, "formation_energy_eV_per_atom": 0.012, "band_gap_eV": 0.0, "magnetic_order": "ferromagnetic", "net_spin_moment_μB_per_formula_unit": 10.13, "largest_atomic_spin_moment_μB": 3.01}, "notes_on_the_results": {"notes": ["Relaxed Fe₄N: space group Pm-3m, 5 atoms in the primitive cell, 11.12 Å³ per atom, 7.09 g/cm³", "Neighbours: Fe1 has 12 Fe at 2.70 Å [cuboctahedron]. Fe2 has 2 N at 1.91 Å (180° apart) and 12 Fe at 2.70 Å. N has 6 Fe at 1.91 Å [NFe₆ octahedron].", "Formation energy: 0.012 eV per atom, from ferromagnetic bcc Fe (space group Im-3m) and N₂ molecules.", "Magnetism: ferromagnetic, with a net moment of 10.13 μB per formula unit (μ₀M = 2.124 T). The pairs that N bridges at over 140° are Fe–N–Fe at 3.82 Å (180°). The moments within atomic spheres, whose radii are about 0.4 of each atom's shortest bond and so grow with it, are Fe1 3.01, Fe2 2.23, N 0.05 μB.", "This is the lowest state found from 16 collinear starts. On the structure relaxed from parallel spins, rougher runs with fewer k-points give the states these energies in meV per Fe, by the share of pairs that are opposed: parallel, 0; 1/3 of Fe1–Fe2 at 2.70 Å, 2/3 of Fe2–Fe2 at 2.70 Å and 1/3 of bridged Fe2–Fe2 at 3.82 Å, +62; 1/3 of Fe1–Fe2 at 2.70 Å, 1/3 of Fe2–Fe2 at 2.70 Å and 1/3 of bridged Fe2–Fe2 at 3.82 Å, +76; half of Fe1–Fe2 at 2.70 Å, half of Fe2–Fe2 at 2.70 Å and all of bridged Fe2–Fe2 at 3.82 Å, +163. With each relaxed and with the full k-points, the best other state lies 31 meV per Fe higher. The best other state turns over less often than the simplest orders do, as with two layers up and two down, or unevenly, as with one spin in four. The lowest of those simplest orders lies at +177 meV per Fe with the full k-points. The list leaves out further states, from +77 up.", "Band gap (revPBE): none, so it is a metal. The density of states at the Fermi level, averaged over about 0.1 eV, is 0.78 per eV per atom. Its spin polarisation is 62%, in favour of the minority spin."]}, "run_times": {"this_calculation": ["The learned potential PET-OMat, first guess at the structure, which DFT may not use (5 atoms): 9 s on 4 vCPUs (AMD EPYC).", "revPBE single point, 24 runs: from 3 s (5 atoms, 9×9×9 k-mesh, spin-polarised, light settings) to 1.7 min (10 atoms, 1,024 k-points, spin-polarised) on 4 vCPUs, summing to 10 min.", "revPBE relaxation, 3 runs (5 atoms, 686 k-points, spin-polarised): from 6 s (4 steps) to 2.0 min (9 steps) on 4 vCPUs, summing to 2.8 min.", "revPBE relaxation, 3 runs (spin-polarised): from 10 s (5 atoms, 1,568 k-points, 9 steps) to 16 s (10 atoms, 384 k-points, 5 steps) on 16 vCPUs, summing to 37 s.", "revPBE single point, 3 runs (spin-polarised, light settings): from 4 s (5 atoms, 500 k-points) to 9.7 min (10 atoms, 432 k-points) on 4 vCPUs, summing to 18 min.", "revPBE single point with band energies (5 atoms, 2,048 k-points, bands at 140 k-points, spin-polarised): 36 s on 4 vCPUs (Intel Xeon).", "Together these used 2.3 vCPU-hours."]}}